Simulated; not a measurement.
{"formula": "NiO2", "space_group": "R-3m", "property": "Seebeck coefficient against doping and temperature", "of": {"carriers": "electrons"}, "method": {"name": "Boltzmann equation at a constant relaxation time, on HSE06's bands with spin–orbit coupling, as our own script fitted them to its levels and r²SCAN's", "program": "The DFT code and BoltzTraP2 26.3.1", "known_error": "In our only tests with gaps over 1 eV in r²SCAN, on three oxides and TiCoSb, whose gaps reach 2.2 eV, it fell short of all 14 measured coefficients, typically by a third."}, "notes": ["BoltzTraP2 interpolated the bands from 462 k-points that symmetry leaves distinct, and misses further points near the edges by about 1 meV.", "Each mass is that of one parabolic band with as many electrons and the same conductivity or Seebeck coefficient.", "The values without an axis are for grains of all orientations side by side.", "While one sign of carrier conducts, the coefficient depends on how the relaxation time changes with energy, and not on its length. The second set of values has scattering in proportion to the density of states, which in doped crystals missed measurements by more, nearly always falling short, and sometimes had the wrong sign.", "Doping only moves the Fermi level in the static crystal's bands, which is crude at 10²¹ per cm³. Phonon drag and polarons are left out, and whether the crystal can be so doped or so heated isn't calculated.", "The remaining notes are on the crystal's structure and ground state.", "In a compound of low-spin Fe, Co or Ni without moments, the gap in r²SCAN+U+rVV10 can be too wide as well as too narrow."], "caution": "Some of these results are doubtful; see the notes after them.", "values": {"net_doping_per_cm3": [1e+18, 1e+19, 1e+20, 1e+21], "seebeck_coefficient_microvolt_per_K": {"300 K": [-642, -444, -250, -90], "600 K": [-733, -535, -338, -156], "900 K": [-790, -591, -394, -206]}, "seebeck_coefficient_with_scattering_by_density_of_states_microvolt_per_K": {"300 K": [-591, -394, -203, -54], "600 K": [-676, -478, -282, -102], "900 K": [-726, -527, -330, -141]}, "seebeck_coefficient_by_axis_microvolt_per_K": {"a": {"300 K": [-643, -445, -251, -90], "600 K": [-733, -535, -338, -156], "900 K": [-790, -592, -394, -206]}, "c": {"300 K": [-638, -440, -246, -89], "600 K": [-731, -533, -336, -156], "900 K": [-789, -591, -394, -206]}}, "conductivity_over_relaxation_time_1e18_per_ohm_m_s": {"300 K": [0.03, 0.3, 3.0, 28], "600 K": [0.027, 0.27, 2.7, 26], "900 K": [0.024, 0.24, 2.4, 23]}, "conductivity_over_relaxation_time_by_axis_1e18_per_ohm_m_s": {"a": {"300 K": [0.034, 0.34, 3.4, 33], "600 K": [0.032, 0.32, 3.2, 30], "900 K": [0.028, 0.28, 2.8, 26]}, "c": {"300 K": [0.021, 0.21, 2.0, 18], "600 K": [0.018, 0.18, 1.8, 17], "900 K": [0.016, 0.16, 1.6, 15]}}, "fermi_level_above_the_conduction_band_bottom_eV": {"300 K": [-0.13, -0.07, 0.0, 0.1], "600 K": [-0.31, -0.19, -0.07, 0.08], "900 K": [-0.53, -0.35, -0.17, 0.04]}, "conductivity_mass_in_electron_masses": {"300 K": [0.94, 0.94, 0.95, 1.0], "600 K": [1.0, 1.0, 1.0, 1.1], "900 K": [1.2, 1.2, 1.2, 1.2]}, "seebeck_mass_in_electron_masses": {"300 K": [3.2, 3.2, 3.2, 3.2], "600 K": [3.2, 3.2, 3.2, 3.2], "900 K": [3.3, 3.3, 3.3, 3.4]}, "highest_power_factor_over_relaxation_time_1e10_W_per_m_K2_s": {"300 K": 25, "600 K": 63, "900 K": 96}, "doping_at_that_power_factor_per_cm3": {"300 K": 4e+20, "600 K": 1e+21, "900 K": 1e+21}, "seebeck_coefficient_at_that_power_factor_microvolt_per_K": {"300 K": -138, "600 K": -156, "900 K": -206}, "gap_of_these_bands_eV": 2.56}, "structure": {"cell": {"a": 2.769, "c": 13.164}, "sites": [["Ni", "3a", 0, 0, 0], ["O", "6c", 0, 0, 0.2616]], "relaxed_in": "r²SCAN+U+rVV10 (U = 2.4 eV on Ni)", "starting_structure": "a calculated one from the Alexandria database"}, "ground_state": {"method": "r²SCAN+U+rVV10", "program": "dft", "energy_above_hull_meV_per_atom": 156, "magnetic_order": "none"}, "notes_on_the_results": {"notes": ["The bands are r²SCAN's, corrected by a fit to HSE06's own levels at 123 k-points. Near the edges the fit misses a point that is left out of it by about 16 meV, on average.", "The bands have a gap of 2.56 eV, against a gap of 1.35 eV in r²SCAN with spin–orbit coupling.", "Within 0.3 eV of their bottom, the conduction bands have minima at a point near k = (0.28, 0, 0.97) (6 valleys). Here k is in the reciprocal axes of the conventional cell. Near the valence band's top the fit misses one of HSE06's own levels by 46 meV. Valleys with a barrier of under 15 meV between them count as one.", "The highest power factor is sought among the dopings of 10¹⁷ to 10²¹ per cm³ that give the coefficient the carriers' own sign, and leave the Fermi level within 0.5 eV of the gap. At 600 and 900 K it is still rising at one of those limits."]}, "run_times": {"this_property": ["r²SCAN single point, 2 runs (3 atoms): 4 s (320 k-points) and 5 s (1,323 k-points) on 4 vCPUs (AMD EPYC).", "r²SCAN single point with band energies, 3 runs (3 atoms, 320 k-points): from 5 s (bands at 215 k-points) to 5 s (bands at 11 k-points) on 4 vCPUs (AMD EPYC), summing to 15 s.", "r²SCAN+SOC single point with band energies, 6 runs (3 atoms, 320 k-points): from 6 s (bands at 33 k-points) to 13 s (bands at 240 k-points) on 4 vCPUs (AMD EPYC), summing to 56 s.", "Gaussian-process model of a hybrid's correction to the bands, 5 runs: 1 to 2 s each on 4 vCPUs (AMD EPYC), summing to 6 s.", "HSE06+SOC single point with band energies, 4 runs (3 atoms, 256 k-points, light settings): from 15 s to 23 s (both of those: bands at 20 k-points) on 16 vCPUs (AMD EPYC), summing to 77 s.", "BoltzTraP2, band interpolation and Boltzmann transport (3 atoms, 6 bands, 462 irreducible k-points): 15 s on 4 vCPUs (AMD EPYC).", "BoltzTraP2, band interpolation and search for valleys (3 atoms, 6 bands, 462 irreducible k-points): 8 s on 4 vCPUs (AMD EPYC).", "Together these used 28 vCPU-minutes."]}}